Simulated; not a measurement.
{"formula": "Cs3Y3PuS8", "space_group": "R-3m", "property": "refractive index and optical absorption", "method": {"name": "r²SCAN+rVV10 by independent particles, moved to HSE06's gap, without excitons, local fields, phonons or spin–orbit coupling", "program": "dft", "known_error": "We have no test on magnets, and in our tests on 54 other crystals with direct gaps over 1.2 eV, it missed the refractive index measured below the gap by 3% on average."}, "notes": ["Spin–orbit coupling, which is left out, splits a partly filled f shell, and may change the gap and this spectrum markedly.", "The onsets share the error of HSE06's gap. We have no test on such magnets, and in our tests on four magnetic dioxides of actinides HSE06 missed the measured gap by 0.3 eV on average.", "Coordinates of k are in the reciprocal axes of the conventional cell.", "The remaining notes are on the crystal's structure and ground state.", "A partly filled 5f shell has several states in r²SCAN, and a calculation can end in one that is up to 0.1 eV per atom above the lowest, with another gap and another ranking of the magnetic orders.", "r²SCAN puts the filled 5f levels of plutonium too high and the empty ones too low, so the real gap may be much wider than r²SCAN's.", "r²SCAN+rVV10 can choose the wrong magnetic order, or give one to a crystal that really has none."], "caution": "Some of these results are doubtful; see the notes after them.", "values": {"refractive_index_at_long_wavelengths": 2.14, "electronic_permittivity": 4.57, "refractive_index_at_589_nm": 2.32, "refractive_index_at_589_nm_by_polarisation": {"across c": 2.41, "along c": 2.12}, "birefringence_at_long_wavelengths": 0.151, "birefringence_at_589_nm": 0.303, "abbe_number": null, "onset_of_direct_absorption_at_1_per_μm_eV": 2.17, "onset_above_band_gap_eV": 0.18, "onset_of_direct_absorption_at_10_per_μm_eV": 4.02, "direct_absorption_at_589_nm_per_μm": 0, "efficiency_of_an_ideal_solar_cell_0.5_μm_thick_by_direct_absorption_percent": 16.7}, "structure": {"cell": {"a": 8.047, "c": 24.391}, "sites": [["Cs", "9d", 0.5, 0, 0.5], ["Y", "9e", 0.5, 0, 0], ["Pu", "3a", 0, 0, 0], ["S", "6c", 0, 0, 0.273], ["S", "18h", 0.164, 0.836, 0.0595]], "relaxed_in": "r²SCAN+rVV10", "starting_structure": "a calculated one from the Alexandria database"}, "ground_state": {"method": "r²SCAN+rVV10", "program": "dft", "energy_above_hull_meV_per_atom": 8, "magnetic_order": "ferromagnetic", "kind_of_order_is_decided_in_this_method": false}, "notes_on_the_results": {"notes": ["Every transition is moved up by 1.15 eV, which makes the least direct gap 2.12 eV, as in HSE06. The band gap in HSE06 is 1.99 eV, and without phonons nothing is absorbed between the two.", "The transition across r²SCAN+rVV10's least direct gap, at the zone-boundary point k = (0, 0.5, 1), is forbidden or nearly so: its Kane energy 2|p|²/m is under 0.01 eV. The first transition at that point whose mean Kane energy is 1 eV or more lies 2.23 eV higher.", "Some polarisation reaches 1 per μm at 2.16 eV, and at 3.58 eV all of them do, a spread of 1.41 eV. By axis, it is first reached at 2.16 eV across c and 3.54 eV along c.", "Up to 9 eV, the mean ε₂, smoothed by 0.1 eV, has peaks of 0.72 at 2.6 eV, 0.89 at 3.1 eV, 4.3 at 5.4 eV and 6.6 at 7.9 eV.", "The mean index rises by 0.0555 from 656 to 486 nm, for an Abbe number of 23.8, which doesn't count, since the crystal absorbs at or near those wavelengths.", "Sunlight (AM1.5G) offers 14.8 mA/cm² above the band gap of 1.99 eV, of which a film 500 nm thick on a mirror, with no reflection at its front, absorbs 10.8 by direct transitions. With only the radiative loss of a perfect absorber with that gap, a film's efficiency would be 16.7%. That is as uncertain as the absorption near the edge.", "The shift exceeds the gap that it corrects, so the strength of the absorption near the edge is uncertain. Where that absorption is strong, the index is uncertain too, even at long wavelengths. In a magnet one shift for all transitions is crude, and those within an ion's own shell, which colour many such crystals, are missing. Its magnetic order, with its orbitals, has less symmetry than the given structure, and so adds to any difference between polarisations. Domains, or warmth, would average that part out. With Pu, spin–orbit coupling could lower the edge by anything from almost nothing to about 1.2 eV, and no value from this spectrum is corrected for that. If p, d or f levels of Pu form a band edge, spin–orbit coupling mixes them, which can brighten a weak or forbidden transition, though not one that parity forbids, and can shrink the spread between polarisations. r²SCAN+rVV10 misplaces the f levels of Pu, so the transitions from or to them are unreliable.", "The order of its spins splits polarisations that the given structure makes alike, so the spread of the onsets is unsure, and the birefringence may owe something to that order.", "The remaining notes are on the crystal's structure and ground state.", "The ground state's moments on plutonium are the spins alone, without the orbital moments that spin–orbit coupling brings. The real moments on plutonium, and their order, may be quite different, or they may vanish.", "The magnetic order is undecided, since the lowest states are too close to rank with confidence.", "The gap depends on the order: in r²SCAN+rVV10 and on the same k-points, another state, with opposed spins and no net moment, has a gap that is 0.13 eV wider."]}, "run_times": {"this_property": ["HSE06 single point with band energies, 2 runs (15 atoms, 16 k-points, bands at 4 k-points, spin-polarised): 7.6 to 10 min each on 16 vCPUs.", "PBEsol+U single point, 3 runs (15 atoms, 9 k-points, spin-polarised): 18 to 81 s each on 4 vCPUs (Intel Xeon), summing to 2.4 min.", "PBEsol+U search for the lowest filling of the orbitals (15 atoms, 9 k-points, spin-polarised, light settings): 2.8 min on 4 vCPUs (Intel Xeon).", "r²SCAN+rVV10 single point with independent-particle optics, 2 runs (15 atoms, 84 k-points, spin-polarised): 2.6 min (1 k-point for the optics, 52 empty bands) and 31 min (107 empty bands, k·p interpolation between the k-points) on 16 vCPUs (Intel Xeon).", "Together these used 14 vCPU-hours."]}}